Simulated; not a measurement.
{"formula": "YbPd2Al3", "space_group": "P6/mmm", "property": "magnetic ground state among collinear orders", "method": {"name": "r²SCAN", "program": "dft", "known_error": "On compounds of Ce, Yb and the actinides in our tests, it told rightly whether a magnet has a net moment or is an antiferromagnet in 29 of 41, and gave moments to 30 of 43 that have no magnetic order. Its competing phases and elements may have used any of our builds. Put on one zero, their energies agreed within 0.13 meV per atom in nine of ten, but about one magnetic run in fifty ended in another state."}, "notes": ["The moments are spins alone, and a site's is that within a sphere whose radius is about 0.4 of its atom's shortest bond.", "A label such as Yb1 counts that element's sites, in the structure's order.", "The values with spin–orbit coupling rest on a further run, with no atom moved and the spins started along c. All the others leave it out.", "r²SCAN binds trivalent Yb too weakly, by about 0.6 eV for each Yb atom beyond its usual error, and divalent YbCl₂ by 0.4, in our tests against measurement. It also puts Yb's filled 4f levels too high, which narrows the gap of a compound of divalent Yb or closes it."], "caution": "Some of these results are doubtful; see the notes after them.", "values": {"magnetic_order": "antiferromagnetic", "kind_of_order_is_decided_in_this_method": false, "net_moment_μB_per_formula_unit": 0.0, "site_moments_μB": {"Yb1": [0.27, -0.27], "Yb2": [0.3, -0.3]}, "with_spin_orbit": {"sizes_of_spin_moments_μB": {"Yb": 0.2}}, "without_it_on_the_same_k_points": {"sizes_of_spin_moments_μB": {"Yb": 0.29}}, "list_of_orders": [{"order": "the ground state's order (spins opposed in all of the Yb1–Yb1 pairs at 4.24 Å, 1/3 of the Yb2–Yb2 pairs at 5.37 Å and half of the Yb1–Yb2 pairs at 5.77 Å)", "energy_meV_per_magnetic_atom": -5.7}, {"order": "spins opposed in all of the Yb1–Yb1 pairs at 4.24 Å, 2/3 of the Yb2–Yb2 pairs at 5.37 Å and half of the Yb1–Yb2 pairs at 5.77 Å", "energy_meV_per_magnetic_atom": -3.4}, {"order": "spins opposed in none of the Yb1–Yb1 pairs at 4.24 Å, 2/3 of the Yb2–Yb2 pairs at 5.37 Å and 1/3 of the Yb1–Yb2 pairs at 5.77 Å", "energy_meV_per_magnetic_atom": -3.3}, {"order": "parallel spins", "energy_meV_per_magnetic_atom": 0}]}, "structure": {"cell": {"a": 9.295, "c": 4.237}, "sites": [["Yb", "1a", 0, 0, 0], ["Yb", "2d", "1/3", "2/3", 0.5], ["Pd", "6l", 0.184, 0.368, 0], ["Al", "3f", 0.5, 0, 0], ["Al", "6k", 0.3042, 0, 0.5]], "relaxed_in": "r²SCAN", "starting_structure": "a measured one from the Crystallography Open Database"}, "ground_state": {"method": "r²SCAN", "program": "dft", "energy_above_hull_meV_per_atom": 0}, "notes_on_the_results": {"notes": ["By their coarse meshes of k-points, the list's energies can be several meV off.", "The magnetic order is undecided, since the lowest states are too close to rank with confidence. The values are for one of them. Spins are opposed in all of the Yb1–Yb1 pairs at 4.24 Å and in all of the Yb2–Yb2 pairs at 4.24 Å. DFT often gives a metal weak moments that the real one lacks, so this one's may not be real.", "This is the lowest state found from ten collinear starts. The list's distances and energies, per Yb, are from rougher runs with fewer k-points, on the structure relaxed from parallel spins. With the full k-points, and relaxed only where that promised a gain, this state lies 1.5 meV per Yb below parallel spins. Relaxing this order promised next to no gain, so its structure is the one to which the parallel start relaxed. The list leaves out further states, from 0.0 up.", "Spin–orbit coupling takes the ground state's density of states at the Fermi level from 1.04 to 1.70 per eV per atom. So large a change may come from a sharp peak, and is then unreliable."]}}